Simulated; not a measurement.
{"formula": "Na2USiO6", "space_group": "I4_1/acd", "property": "orbital make-up of the electronic states", "method": {"name": "r²SCAN, with Löwdin's projections of the states", "program": "our DFT code", "known_error": "In our tests on 61 crystals, our DFT code and VASP agreed within 0.05 eV on a centre and 1 point on a share nine times in ten, but another choice of orbitals often changes a share by 10 to 60% of itself, and typically moves a centre by 0.1 eV, or by 0.3 for an early metal's d and 0.7 for a metal's p."}, "notes": ["Our DFT code projects the states on free atoms' orbitals, made orthogonal by Löwdin's method, and our own script averages over energy, so counts and shares are approximate.", "A shell's centre is the mean energy of the middle 80% of its filled states, over all its element's atoms, and its marks are the means around their 10% and 90% points. Its count includes its share of the bonds, so a formally empty shell has one too.", "What a shell has below the lowest energy that is counted, as in the 2s bands of N, O and F, is left out, so its count can be short.", "Energies are from the valence-band top, and states are counted down to −12 eV. A shell may have gaps between its marks, so its centre is a mean and needn't be a level. Weight in a distant band can pull a mark far out, and the centre too.", "In reality the 5f states of U are much changed by spin–orbit coupling and by correlation, which are left out, so their figures are only a rough guide.", "The shares of the highest filled and the lowest empty state are means over any states that are degenerate with them. Those within 0.3 eV can differ, since a flatter band nearby can outweigh that state.", "The rest of the states lies in shells that aren't named, such as most elements' outer s, or in no orbital, as between the atoms. Most metals' empty p shells aren't projected on, so their neighbours' counts and shares take in part of that weight.", "The d shell of U is wide enough to take in part of the neighbours' states, so its weight in the filled states can be too high.", "The remaining notes are on the crystal's structure and ground state.", "A real form can lie above another if it is made at high pressure or temperature. DFT can also misrank two forms, as r²SCAN puts rutile above anatase, and hcp Co above bcc.", "Where empty 5f levels set the gap, that in r²SCAN can be far narrower than a hybrid functional's, and we haven't tested it against measurement.", "With spin–orbit coupling a gap in r²SCAN is usually too narrow, so it needn't be nearer the real one than the gap without."], "caution": "The crystal's structure or ground state is in some doubt; see the notes after the results.", "structure": {"origin_choice": 2, "cell": {"a": 12.674, "c": 13.873}, "sites": [["Na", "8a", 0, 0.25, 0.375], ["Na", "8b", 0, 0.25, 0.125], ["Na", "16f", 0.1914, 0.4414, 0.125], ["U", "16c", 0, 0, 0], ["Si", "16e", 0.0894, 0, 0.25], ["O", "32g", 0.017, 0.0286, 0.1564], ["O", "32g", 0.0675, 0.1304, 0.4956], ["O", "32g", 0.1517, 0.0822, 0.9728]], "relaxed_in": "r²SCAN", "starting_structure": "a calculated one from the Materials Project"}, "values": {"filled_shells": {"U 6d": {"electrons_per_atom": 1.8, "centre_eV": -3.47, "lower_mark_eV": -5.1, "upper_mark_eV": -2.1}, "U 5f": {"electrons_per_atom": 2.5, "centre_eV": -1.96, "lower_mark_eV": -3.6, "upper_mark_eV": -0.4}, "Si 3p": {"electrons_per_atom": 0.9, "centre_eV": -3.82, "lower_mark_eV": -4.7, "upper_mark_eV": -1.8}, "O 2p": {"electrons_per_atom": 4.8, "centre_eV": -2.32, "lower_mark_eV": -4.5, "upper_mark_eV": -0.6}}, "shares_within_0.3_eV_of_the_valence_band_top_percent": {"O 2p": 78, "U 5f": 14, "the rest": 7}, "shares_within_0.3_eV_of_the_conduction_band_bottom_percent": {"U 5f": 99}, "shares_of_the_highest_filled_state_percent": {"O 2p": 76, "U 5f": 17, "the rest": 7}, "shares_of_the_lowest_empty_state_percent": {"U 5f": 99}}, "ground_state": {"method": "r²SCAN", "program": "our DFT code", "energy_above_hull_meV_per_atom": 49, "magnetic_order": "none"}, "notes_on_the_results": {"notes": ["The remaining notes are on the crystal's structure and ground state.", "Another structure of this formula, one built by analogy with a form of Na₂UGeO₆, in space group P4_2/m, lies 49 meV per atom below the crystal.", "The ground state's band edges weren't searched for again with spin–orbit coupling, so its gap with that may be too wide."]}, "run_times": {"this_property": ["Our DFT code, r²SCAN single point with density of states (80 atoms, 3×3×3 k-mesh, 7×7×7 k-mesh for the density of states): 7.2 min on 16 vCPUs (Intel Xeon)."]}}